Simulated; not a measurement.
{"formula": "Ca3MgNi14", "space_group": "R3m", "property": "Bader charges", "method": {"name": "r²SCAN, with Bader's analysis of the density", "program": "our DFT code", "known_error": "In our tests on over 100 crystals, our DFT code's and VASP's mean charges of an element differed by 0.01 e in the median, and by about 0.3 e at most, in perchlorates, where our DFT code's match a calculation with all the electrons."}, "notes": ["Sites are numbered by element in the order of the structure's list, and are given only where an element's atoms differ by 0.05 e or more.", "A Bader charge is not an oxidation state: in a salt it's usually smaller, and in an alloy it also counts how the atoms share the space.", "Our own script averages the atoms' charges, and gives any maximum of the density on a bond between two like atoms of a non-metal or metalloid to those atoms.", "Electrons between the atoms, as in an electride, count as an atom's unless the density has a maximum there.", "The remaining notes are on the crystal's structure and ground state.", "r²SCAN can give a metal moments that are too large, or that the real one lacks, and can choose the wrong order."], "structure": {"cell": {"a": 4.893, "c": 35.291}, "sites": [["Ca", "3a", 0, 0, 0], ["Ca", "3a", 0, 0, 0.0983], ["Ca", "3a", 0, 0, 0.2034], ["Mg", "3a", 0, 0, 0.2978], ["Ni", "3a", 0, 0, 0.4279], ["Ni", "3a", 0, 0, 0.5384], ["Ni", "3a", 0, 0, 0.6495], ["Ni", "3a", 0, 0, 0.761], ["Ni", "3a", 0, 0, 0.8723], ["Ni", "9b", 0.166, 0.834, 0.3732], ["Ni", "9b", 0.1669, 0.8331, 0.4834], ["Ni", "9b", 0.1665, 0.8335, 0.5936]], "relaxed_in": "r²SCAN", "starting_structure": "a calculated one from the Materials Project"}, "values": {"mean_charges_e": {"Ca": 1.32, "Mg": 1.56, "Ni": -0.39}, "charges_of_unlike_sites_e": {"Ca1": 1.26, "Ca2": 1.35, "Ca3": 1.35, "Ni1": -0.26, "Ni2": -0.23, "Ni3": -0.63, "Ni4": -0.23, "Ni5": -0.27, "Ni6": -0.46, "Ni7": -0.3, "Ni8": -0.53}, "mean_basin_volumes_Å3": {"Ca": 12.1, "Mg": 6.2, "Ni": 14.4}}, "ground_state": {"method": "r²SCAN", "program": "our DFT code", "energy_above_hull_meV_per_atom": 0, "magnetic_order": "ferromagnetic"}, "run_times": {"this_property": ["Our DFT code, r²SCAN single point with Bader charges (18 atoms, 400 k-points, spin-polarised): 2.1 min on 16 vCPUs (Intel Xeon)."]}}